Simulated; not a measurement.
{"formula": "Co6Zn2CN", "space_group": "P4/mmm", "property": "plasma frequency and Fermi velocity", "method": {"name": "r²SCAN", "program": "The DFT code and BoltzTraP2 26.3.1", "known_error": "In our tests on 28 metals, its plasma frequencies missed the measured ones by 13% in the median and were mostly too high, most of all in the magnets Fe and FeSn, at 1.7 and 2.6 times the measured."}, "notes": ["BoltzTraP2 interpolated the bands from 192 irreducible k-points. The sums over the Fermi surface are at 300 K, without spin–orbit coupling. The plasma frequency is Drude's, unscreened. All electrons are taken to have one mean free path λ, which isn't calculated. Correlations that make electrons heavier are left out.", "These are the figures of the magnetic order that is given, and can change much with that order.", "The remaining notes are on the crystal's structure and ground state.", "r²SCAN can give a metal moments that are too large, or that the real one lacks, and can choose the wrong order.", "r²SCAN puts the magnetic metals Cr, Fe and Co too low in energy beside many of their compounds, so this crystal's energy above the hull may be too high."], "caution": "The crystal's structure or ground state is in some doubt; see the notes after the results.", "structure": {"cell": {"a": 3.717, "c": 7.459}, "sites": [["Co", "2e", 0, 0.5, 0.5], ["Co", "2f", 0, 0.5, 0], ["Co", "2g", 0, 0, 0.2502], ["Zn", "2h", 0.5, 0.5, 0.247], ["C", "1a", 0, 0, 0], ["N", "1b", 0, 0, 0.5]], "relaxed_in": "r²SCAN", "starting_structure": "a calculated one, made by putting other elements into a structure from the Materials Project or the Crystallography Open Database and relaxing it with the learned potential PET-OMat"}, "values": {"plasma_frequency_eV": 3.28, "rms_fermi_velocity_1e5_m_per_s": 2.89, "resistivity_times_mean_free_path_1e-16_ohm_m2": 15.0, "lowest_plasma_frequency_eV": 3.11, "highest_plasma_frequency_eV": 3.36, "resistivity_times_mean_free_path_along_best_axis_1e-16_ohm_m2": 14.3, "resistivity_times_mean_free_path_along_worst_axis_1e-16_ohm_m2": 16.5, "spin_polarisation_of_current_percent": 18}, "ground_state": {"method": "r²SCAN", "program": "dft", "energy_above_hull_meV_per_atom": 78, "magnetic_order": "ferromagnetic", "kind_of_order_is_decided_in_this_method": false}, "notes_on_the_results": {"notes": ["The plasma frequency is 3.36 eV in the ab plane and 3.11 along c, with a root mean square of 3.28.", "The resistivity times λ is 14.3 × 10⁻¹⁶ Ω m² in the ab plane and 16.5 along c, with a harmonic mean of 15.0.", "The mean plasma frequency is 2.52 eV for the majority spin and 2.10 eV for the minority spin, which add in squares. In these sums the two spins have 0.12 and 0.39 states per eV and atom, with root-mean-square velocities of 4.55 and 2.12 × 10⁵ m/s. With one relaxation time, the current's spin polarisation is 18%, in favour of the majority spin.", "The remaining notes are on the crystal's structure and ground state.", "The magnetic order is undecided, since the lowest states are too close to rank with confidence."]}, "run_times": {"this_property": ["r²SCAN single point with band energies, 3 runs (10 atoms, 968 k-points, spin-polarised): from 15 s (bands at 90 k-points) to 22 s (bands at 320 k-points) on 16 vCPUs (AMD EPYC), summing to 59 s.", "BoltzTraP2, band interpolation and Boltzmann transport, 2 runs (10 atoms, 13 bands): 6 s (90 irreducible k-points) and 6 s (192 irreducible k-points) on 4 vCPUs (AMD EPYC).", "Together these used 17 vCPU-minutes."]}}